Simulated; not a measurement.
{"series": "The resistance of the Σ3 (111)[1-10] symmetric tilt boundary in cubic conductors", "what_changes": "the conductor, and with it any crystal structure and the boundary's lowest form, such as which element lies on its plane", "about": "These values are gathered from the members' own records, and the series may have further members that aren't given here. A pair of members is compared in the methods that have both. The methods disagree on it if two put it in opposite orders, each by more than any stated margin, and it's otherwise too close to tell if one is within that margin. Signs are counted likewise. A percentage is null where the mean size is within the margin. Agreement between methods doesn't show that they're right.", "quantities": [{"quantity": "the specific resistance at 300 K, in fΩ m²", "methods_and_checks": [{"for": ["Cu (fcc), where it's the coherent twin", "Ag (fcc), where it's the coherent twin", "Al (fcc), where it's the coherent twin", "Mo (bcc)", "Nb (bcc)", "Rh (fcc), where it's the coherent twin"], "about": "Landauer transmission from plane-wave DFT, in r²SCAN, PBEsol and LAK (the meta-GGA of Lebeda, Aschebrock and Kümmel), across one flat, ordered boundary that r²SCAN relaxed from potentials' proposals. The resistance leaves out the perfect crystals' ballistic one. This method missed its lab check. As a share of what measured polycrystals show for each boundary crossed, which is itself uncertain by up to twofold, the median resistance of clean coincidence boundaries was about 90% in Al, 20% in Cu and 20% in Ni. Against less certain measurements it was about 50% in Au and 80% in Mo. Aluminium's coherent twin resisted 9 times as much as in its one measurement, in each of two programs. Earlier studies by this method missed too, as real boundaries in bulk metals resisted more than the calculated ones."}, {"for": ["Al3Sc (L12)", "NiAl (CsCl type)", "NiSi2 (fluorite)", "RhAl (CsCl type)", "RuAl (CsCl type)", "TiC (rock salt)", "TiN (rock salt)", "ZrN (rock salt)"], "about": "Landauer transmission from plane-wave DFT, in r²SCAN, PBEsol and LAK (the meta-GGA of Lebeda, Aschebrock and Kümmel), across one flat, ordered boundary that r²SCAN relaxed from potentials' proposals. The resistance leaves out the perfect crystals' ballistic one. We found no usable measurement of the resistance of a boundary or fault in such a compound. On elemental metals' clean boundaries this method missed its lab check, as in earlier studies, since real polycrystals resisted up to several times as much."}, {"for": ["Au (fcc), where it's the coherent twin", "Ir (fcc), where it's the coherent twin", "Ta (bcc)", "W (bcc)"], "about": "Landauer transmission from plane-wave DFT, in r²SCAN, PBEsol, LAK (the meta-GGA of Lebeda, Aschebrock and Kümmel) and PBEsol+SOC (with spin–orbit coupling), across one flat, ordered boundary that r²SCAN relaxed from potentials' proposals. The resistance leaves out the perfect crystals' ballistic one. This method missed its lab check. As a share of what measured polycrystals show for each boundary crossed, which is itself uncertain by up to twofold, the median resistance of clean coincidence boundaries was about 90% in Al, 20% in Cu and 20% in Ni. Against less certain measurements it was about 50% in Au and 80% in Mo. Aluminium's coherent twin resisted 9 times as much as in its one measurement, in each of two programs. Earlier studies by this method missed too, as real boundaries in bulk metals resisted more than the calculated ones."}, {"for": ["Co (fcc), where it's the coherent twin", "Ni (fcc), where it's the coherent twin"], "about": "The resistance leaves out the perfect crystals' ballistic one. In a magnet each spin's resistance is found alone, and the two are combined in parallel. This method missed its lab check. As a share of what measured polycrystals show for each boundary crossed, which is itself uncertain by up to twofold, the median resistance of clean coincidence boundaries was about 90% in Al, 20% in Cu and 20% in Ni. Against less certain measurements it was about 50% in Au and 80% in Mo. Aluminium's coherent twin resisted 9 times as much as in its one measurement, in each of two programs. Earlier studies by this method missed too, as real boundaries in bulk metals resisted more than the calculated ones."}, {"for": ["CoAl (CsCl type)"], "about": "The resistance leaves out the perfect crystals' ballistic one. We found no usable measurement of the resistance of a boundary or fault in such a compound. On elemental metals' clean boundaries this method missed its lab check, as in earlier studies, since real polycrystals resisted up to several times as much."}, {"for": ["HfN (rock salt)", "IrAl (CsCl type)", "TaC (rock salt)"], "about": "Landauer transmission from plane-wave DFT, in r²SCAN, PBEsol, LAK (the meta-GGA of Lebeda, Aschebrock and Kümmel) and PBEsol+SOC (with spin–orbit coupling), across one flat, ordered boundary that r²SCAN relaxed from potentials' proposals. The resistance leaves out the perfect crystals' ballistic one. We found no usable measurement of the resistance of a boundary or fault in such a compound. On elemental metals' clean boundaries this method missed its lab check, as in earlier studies, since real polycrystals resisted up to several times as much."}, {"for": ["Pd (fcc), where it's the coherent twin", "V (bcc)"], "about": "The resistance leaves out the perfect crystals' ballistic one. This method missed its lab check. As a share of what measured polycrystals show for each boundary crossed, which is itself uncertain by up to twofold, the median resistance of clean coincidence boundaries was about 90% in Al, 20% in Cu and 20% in Ni. Against less certain measurements it was about 50% in Au and 80% in Mo. Aluminium's coherent twin resisted 9 times as much as in its one measurement, in each of two programs. Earlier studies by this method missed too, as real boundaries in bulk metals resisted more than the calculated ones."}, {"for": ["Pt (fcc), where it's the coherent twin"], "about": "The resistance leaves out the perfect crystals' ballistic one. This method missed its lab check. As a share of what measured polycrystals show for each boundary crossed, which is itself uncertain by up to twofold, the median resistance of clean coincidence boundaries was about 90% in Al, 20% in Cu and 20% in Ni. Against less certain measurements it was about 50% in Au and 80% in Mo. Aluminium's coherent twin resisted 9 times as much as in its one measurement, in each of two programs. Earlier studies by this method missed too, as real boundaries in bulk metals resisted more than the calculated ones."}], "members": [{"member": "Cu (fcc), where it's the coherent twin", "r²SCAN": 0.0266, "PBEsol": 0.0287, "LAK": 0.0271}, {"member": "Ag (fcc), where it's the coherent twin", "r²SCAN": 0.0111, "PBEsol": 0.0145, "LAK": 0.00887}, {"member": "Al (fcc), where it's the coherent twin", "r²SCAN": 0.136, "PBEsol": 0.132, "LAK": 0.134}, {"member": "Al3Sc (L12)", "r²SCAN": 0.71, "PBEsol": 0.722, "LAK": 0.706}, {"member": "Au (fcc), where it's the coherent twin", "r²SCAN": 0.0324, "PBEsol": 0.0403, "LAK": 0.0278, "PBEsol+SOC": 0.0536}, {"member": "Co (fcc), where it's the coherent twin"}, {"member": "CoAl (CsCl type)"}, {"member": "HfN (rock salt)", "note": "In the transmission's longer slab r²SCAN leaves a force of 0.24 eV/Å on a relaxed atom.", "r²SCAN": 0.748, "PBEsol": 0.634, "LAK": 0.819, "PBEsol+SOC": 0.652}, {"member": "Ir (fcc), where it's the coherent twin", "r²SCAN": 0.0969, "PBEsol": 0.0956, "LAK": 0.0989, "PBEsol+SOC": 0.139}, {"member": "IrAl (CsCl type)", "note": "In r²SCAN, PBEsol, LAK and PBEsol+SOC: a crystal's potential in the slab strays from its bulk's by over 0.15 eV somewhere, so the slab may be too short. In the transmission's longer slab r²SCAN leaves a force of 0.12 eV/Å on a relaxed atom.", "r²SCAN": 9.51, "PBEsol": 8.81, "LAK": 11.1, "PBEsol+SOC": 10.4}, {"member": "Mo (bcc)", "r²SCAN": 0.785, "PBEsol": 0.77, "LAK": 0.804}, {"member": "Nb (bcc)", "note": "In the transmission's longer slab r²SCAN leaves a force of 0.12 eV/Å on a relaxed atom.", "r²SCAN": 0.434, "PBEsol": 0.424, "LAK": 0.449}, {"member": "Ni (fcc), where it's the coherent twin"}, {"member": "NiAl (CsCl type)", "r²SCAN": 0.7, "PBEsol": 0.681, "LAK": 0.718}, {"member": "NiSi2 (fluorite)", "r²SCAN": 4.64, "PBEsol": 3.8, "LAK": 5.23}, {"member": "Pd (fcc), where it's the coherent twin"}, {"member": "Pt (fcc), where it's the coherent twin"}, {"member": "Rh (fcc), where it's the coherent twin", "r²SCAN": 0.0735, "PBEsol": 0.0775, "LAK": 0.0671}, {"member": "RhAl (CsCl type)", "note": "In r²SCAN, PBEsol and LAK: a crystal's potential in the slab strays from its bulk's by over 0.15 eV somewhere, so the slab may be too short.", "r²SCAN": 1.15, "PBEsol": 1.11, "LAK": 1.22}, {"member": "RuAl (CsCl type)", "r²SCAN": 1.5, "PBEsol": 1.49, "LAK": 1.53}, {"member": "Ta (bcc)", "note": "Few or none of the search's random starts led straight to this form, so a lower one may well exist. The bicrystal in which it was searched was distorted even in its grains' middles, so thicker grains may have another form. In the transmission's longer slab r²SCAN leaves a force of 0.12 eV/Å on a relaxed atom.", "r²SCAN": 0.991, "PBEsol": 0.929, "LAK": 1.09, "PBEsol+SOC": 0.935}, {"member": "TaC (rock salt)", "note": "In the transmission's longer slab r²SCAN leaves a force of 0.27 eV/Å on a relaxed atom.", "r²SCAN": 0.813, "PBEsol": 0.783, "LAK": 0.811, "PBEsol+SOC": 0.774}, {"member": "TiC (rock salt)", "r²SCAN": 4.45, "PBEsol": 5.07, "LAK": 4.27}, {"member": "TiN (rock salt)", "r²SCAN": 0.534, "PBEsol": 0.498, "LAK": 0.552}, {"member": "V (bcc)"}, {"member": "W (bcc)", "r²SCAN": 1.47, "PBEsol": 1.41, "LAK": 1.68, "PBEsol+SOC": 1.44}, {"member": "ZrN (rock salt)", "note": "In the transmission's longer slab r²SCAN leaves a force of 0.26 eV/Å on a relaxed atom.", "r²SCAN": 0.688, "PBEsol": 0.597, "LAK": 0.737}]}]}